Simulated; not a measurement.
{"formula": "ZrH2Po", "space_group": "R3m", "property": "refractive index and optical absorption", "method": {"name": "r²SCAN with spin–orbit coupling, by independent particles, with the shift that would give HSE06's gap without the coupling, and without excitons, local fields or phonons", "program": "dft", "known_error": "In our tests it missed 15 measured gaps of compounds of Tl, Pb or Bi by 0.4 eV on average, mostly too low, and eight refractive indices were 4% too high."}, "notes": ["Each transition is smeared by 0.1 eV, which limits how well an onset is placed.", "The remaining notes are on the crystal's structure and ground state.", "Nearly all the compounds of Po from which the hull is built are copies of like elements' compounds, so a missing competing phase is likelier than usual.", "The ground state's two gaps alone don't show whether spin–orbit coupling has inverted the bands.", "Without spin–orbit coupling, the gap in r²SCAN of a compound of Pb, Bi or Po can be far wider than the real one, as it is in PbTe and Bi₂Te₃.", "With spin–orbit coupling a gap in r²SCAN is usually too narrow, unless the bands are inverted, so it needn't be nearer the real one than the gap without."], "caution": "Some of these results are doubtful; see the notes after them.", "structure": {"cell": {"a": 3.648, "c": 15.74}, "sites": [["Zr", "3a", 0, 0, 0], ["H", "3a", 0, 0, 0.3201], ["H", "3a", 0, 0, 0.6234], ["Po", "3a", 0, 0, 0.8006]], "relaxed_in": "r²SCAN", "starting_structure": "a guess, made by putting other elements into another crystal's structure, with its cell estimated from like compounds, by learned potentials and a fit to DFT's volumes"}, "values": {"refractive_index_at_long_wavelengths": 4.77, "electronic_permittivity": 22.8, "refractive_index_at_589_nm": 3.42, "refractive_index_at_589_nm_by_polarisation": {"across c": 3.05, "along c": 4.22}, "birefringence_at_long_wavelengths": 0.8, "birefringence_at_589_nm": 1.168, "abbe_number": null, "onset_of_direct_absorption_at_1_per_μm_eV": 0.7, "onset_above_band_gap_eV": 0.47, "onset_of_direct_absorption_at_10_per_μm_eV": 0.91, "direct_absorption_at_589_nm_per_μm": 36, "efficiency_of_an_ideal_solar_cell_0.5_μm_thick_by_direct_absorption_percent": 2.1}, "ground_state": {"method": "r²SCAN", "program": "dft", "energy_above_hull_meV_per_atom": 6, "magnetic_order": "none"}, "notes_on_the_results": {"notes": ["Every transition is moved up by 0.24 eV, which without the coupling would make the least direct gap 1.03 eV, as in HSE06. The coupling narrows r²SCAN's least direct gap by 0.32 eV, to 0.46 eV, which the shift makes 0.70 eV. It narrows r²SCAN's band gap by 0.20 eV, and the same change turns the 0.44 eV in HSE06 into 0.24 eV.", "Up to 8 eV, the mean ε₂, smoothed by 0.1 eV, has peaks of 25 at 1.2 eV and 16 at 3.2 eV.", "Light of 589 nm lies above the direct gap, so the index there is the real part of a complex one, which we haven't tested and which can change fast with the wavelength. The mean index rises by 0.1394 from 656 to 486 nm, for an Abbe number of 17.4, which doesn't count, since the crystal absorbs at or near those wavelengths.", "Sunlight (AM1.5G) offers 69.0 mA/cm² above the band gap of 0.24 eV, of which a film 500 nm thick on a mirror, with no reflection at its front, absorbs 60.3 by direct transitions. With only the radiative loss of a perfect absorber with that gap, a film's efficiency would be 2.1%.", "Without the coupling, by the same functional and shift, absorption would reach 1 per μm at 1.03 eV, which is 0.59 eV above its band gap of 0.44 eV; at 589 nm the absorption would be 34 per μm and the index 3.20; a film's efficiency would be 7.8%.", "The coupling could be strong enough here to have inverted the bands, which this crystal's symmetry wouldn't show. If it has, this isn't an ordinary insulator's spectrum.", "The onsets share the error of HSE06's gap. In our tests on 27 semiconductors to which it gave under 1 eV, HSE06 missed the measured gap by 0.2 eV on average."]}, "run_times": {"this_property": ["HSE06 single point with band energies (4 atoms, 256 k-points, bands at 4 k-points): 30 s on 16 vCPUs (Intel Xeon).", "r²SCAN+SOC single point with band energies (4 atoms, 256 k-points, with a search for the band edges over many further k-points): 92 s on 4 vCPUs (Intel Xeon).", "r²SCAN+SOC ground state and band symmetries (4 atoms, 8×8×8 k-mesh): 6 s on 16 vCPUs (AMD EPYC).", "r²SCAN+SOC single point with independent-particle optics (4 atoms, 500 k-points, 62,500-point k-mesh for the optics, 38 empty bands): 4.7 min on 32 vCPUs (AMD EPYC).", "r²SCAN single point with independent-particle optics (4 atoms, 500 k-points, 62,500-point k-mesh for the optics, 19 empty bands): 3.4 min on 16 vCPUs (Intel Xeon).", "r²SCAN single point with independent-particle optics (4 atoms, 675 k-points, 19 empty bands, k·p interpolation between the k-points): 1.8 min on 4 vCPUs (Intel Xeon).", "Together these used 3.8 vCPU-hours."]}}